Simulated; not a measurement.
{"formula": "Ba2GaGeN", "space_group": "P2_1/m", "property": "point defect", "of": {"defect": "Ba vacancy", "site": ["Ba", "2e", 0.1887, 0.25, 0.3819]}, "method": {"name": "r²SCAN+rVV10 supercell at one k-point, searched from several starting structures in PBEsol, corrected for its size, and set against HSE06's band edges", "program": "VASP 6.6.1, with our DFT code for the band edges and the permittivity, and pydefect 0.10.1 for the correction", "known_error": "This sort of defect wasn't checked systematically, but donors' levels deeper than 0.1 eV were 0.4 eV from measured ones on average, and anion vacancies' 0.6 eV; formation energies were 0.5 eV off for Schottky and Frenkel pairs, nearly all in halides, and a like calculation of neutral oxygen vacancies was 0.8 eV off; those tests had no host whose gap r²SCAN closes."}, "notes": ["Charges from +2 to −2 were calculated, in a supercell of 50 atoms whose images lie 10.6 Å apart. There, at one mean-value k-point, away from Γ, VASP relaxed 24 defect structures with PBEsol, and then, with r²SCAN+rVV10, the best at each charge that the defect held. A relaxation stops, often at its first step in the second functional, once it is predicted to gain under 4 meV more in the first or 8 meV in the second, and that gain is counted. One that runs out of steps may have up to 50 meV left. The size correction (after Kumagai and Oba) uses a static permittivity of 16 to 39 by axis, from our DFT code's perturbation theory with r²SCAN. That functional gives this crystal a direct gap of only 0.51 eV, so the permittivity is a rough one, from a coarse k-mesh that avoids the points of high symmetry. Of two sites it is on the one that is lowest at a charge of −2, by 0.02 eV in PBEsol. Its other charges were started only there, and on another site its levels may differ.", "At a charge of 0 or above, the vacancy's holes can bond the anions around it in many ways. So further starting structures brought those anions together, or moved one towards the empty site. The most promising new structures, if any, were also relaxed in r²SCAN+rVV10, and count where it finds them clearly lower. A still lower one isn't ruled out.", "N₂ is taken as no richer than at 1000 K and 1 bar, and all else is at 0 K."], "caution": "Some of these results are doubtful; see the notes after them.", "structure": {"cell": {"a": 7.246, "b": 4.184, "c": 9.265, "beta": 108.86}, "sites": [["Ba", "2e", 0.1887, 0.25, 0.3819], ["Ba", "2e", 0.2033, 0.25, 0.9609], ["Ga", "2e", 0.5398, 0.25, 0.754], ["Ge", "2e", 0.6575, 0.25, 0.297], ["N", "2e", 0.8146, 0.25, 0.8281]], "relaxed_in": "r²SCAN+rVV10", "starting_structure": "a measured one from the Crystallography Open Database"}, "values": {"host_band_gap_eV": 0.38, "stable_charges": [0, -1, -2], "transition_levels": [{"charges": "0/-1", "above_valence_band_eV": 0.01, "below_conduction_band_eV": 0.38, "kind": "shallow acceptor"}, {"charges": "-1/-2", "above_valence_band_eV": 0.02, "below_conduction_band_eV": 0.36, "kind": "shallow acceptor"}], "formation_energy_with_fermi_level_at_valence_band_top_eV": {"+2": 3.45, "0": 3.08, "-1": 3.08, "-2": 3.1}, "formation_energy_with_fermi_level_in_mid_gap_eV": 2.72, "growth_for_these_energies": {"favours_the_defect": "most", "chemical_potentials_from_elements_at_0_K_eV": {"Ba": -0.92}, "in_equilibrium_with": ["N₂ gas at 1000 K and 1 bar", "solid BaGaGe from the Materials Project"]}, "opposite_growth": {"chemical_potentials_from_elements_at_0_K_eV": {"Ba": -0.36}, "in_equilibrium_with": ["solid Ba₂Ge from the Materials Project", "solid Ba₁₂N₇ from our own calculations", "solid Ba₆Ga₅N from the Materials Project"], "adds_to_formation_energy_eV": 0.56}}, "ground_state": {"method": "r²SCAN+rVV10", "program": "our DFT code", "energy_above_hull_meV_per_atom": 0, "magnetic_order": "none"}, "notes_on_the_results": {"notes": ["Aligned by the mean electrostatic potential, HSE06's valence-band top lies 0.18 eV below r²SCAN+rVV10's, and its conduction-band bottom 0.17 eV above r²SCAN+rVV10's, whose gap is 0.03 eV with the supercell's settings. Since its bands meet or nearly do, r²SCAN+rVV10's edges needn't be the same states as HSE06's, so whatever rests on them is rough. Unless it is said below, a deep level stays put while those edges move, so its depth changes by that edge's shift.", "The level (0/−1) is shallow: no deeper state of its hole was found by a search that began in PBEsol, and a hydrogen-like model with a calculated band mass of 0.24 free-electron masses binds it by under 0.01 eV. The level (−1/−2) is shallow: no deeper state of its hole was found by a search that began in PBEsol, and a hydrogen-like model with a calculated band mass of 0.24 free-electron masses binds it by roughly 0.02 eV. No positive state was found to be stable in the gap (though the crossing (+2/−2) lies only 0.09 eV inside the valence band).", "At a charge of −2, its 2 nearest N (at first 2.85 Å away) move about 0.3 Å outwards, and its 2 nearest Ga (at first 3.38 Å away) move by under 0.05 Å on average.", "At a charge of +2 it or the atoms near it can rearrange, but the best such structure that was found misses being stable by 0.37 eV where it comes nearest: one Ge atom nearby moves 4.2 Å, into the empty site, and then has 1 N at 1.99 Å.", "With so narrow a gap in r²SCAN the bands are far from parabolic, so the band mass is rough, and so is a shallow level's depth. Only the nearest neighbours are listed, so longer bonds may be left out.", "The remaining notes are on the crystal's structure and ground state.", "In r²SCAN+rVV10, a gap as narrow as this crystal's is often half the real one, or less."]}, "run_times": {"this_property": ["Our DFT code, r²SCAN single point, 2 runs (10 atoms): 8 s (36 k-points) and 14 s (144 k-points) on 4 vCPUs (AMD EPYC).", "Our DFT code, r²SCAN single point with band energies (10 atoms, 96 k-points, bands at 160 k-points): 14 s on 16 vCPUs (AMD EPYC).", "Our DFT code, r²SCAN single point with band energies, 2 runs (10 atoms, 96 k-points): 13 s (bands at 15 k-points) and 14 s (bands at 22 k-points) on 4 vCPUs (AMD EPYC).", "Our DFT code, HSE06 single point with band energies, 4 runs (10 atoms, 70 k-points): from 3.0 min (bands at 2 k-points) to 6.0 min (bands at 14 k-points) on 16 vCPUs (AMD EPYC), summing to 18 min.", "Our DFT code, r²SCAN single point with band energies (10 atoms, 72 k-points, bands at 4 k-points): 13 s on 4 vCPUs (AMD EPYC).", "Our DFT code, r²SCAN DFPT permittivity and Born charges with their ground state (10 atoms, 36 k-points): 2.1 min on 16 vCPUs (AMD EPYC).", "Our DFT code, r²SCAN DFPT Γ-point phonons with their ground state (10 atoms, 36 k-points): 7.4 min on 16 vCPUs (AMD EPYC).", "pydefect, finite-size charge corrections, 19 runs: 2 to 6 s each on 4 vCPUs (AMD EPYC), summing to 57 s.", "Its runs, timed or not, include those on the perfect crystal, and any on an element, but not those behind its hull of competing phases."]}}